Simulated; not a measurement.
{"formula": "Ba2Cu4GaGe3", "space_group": "P-4m2", "property": "relaxed structure and formation energy", "method": {"name": "r²SCAN", "program": "dft", "known_error": "On alloys and other crystals with few anions or none in our tests, it missed measured formation enthalpies by 0.05 eV per atom and volumes by 1.5% on average. Its competing phases and elements may have used any of our builds. Put on one zero, their energies agreed within 0.13 meV per atom in nine of ten, but about one magnetic run in fifty ended in another state."}, "notes": ["A learned potential took the relaxation's first steps, and DFT finished it. No distortion of lower symmetry was looked for, except any that an order of spins or orbitals brings, so the crystal may be unstable against one.", "The hull is built from a list of measured and predicted phases of these elements, in the same method. Most of those were relaxed by a learned potential and then loosely by DFT, which in a few left the potential's cell as it was.", "In our tests the cohesive energies of 22 transition metals missed by 0.4 eV per atom on average, and a compound carries its elements' errors in proportion.", "The states at the Fermi level are averaged over about 0.1 eV.", "A label such as Cu1 counts that element's sites, in the structure's order.", "The formation energy is relative to bcc Ba, fcc Cu, α-Ga and diamond Ge.", "Our list of phases has no other structure of this formula, so none was compared."], "structure": {"cell": {"a": 4.362, "c": 10.528}, "sites": [["Ba", "2g", 0, 0.5, 0.2461], ["Cu", "1a", 0, 0, 0], ["Cu", "1b", 0.5, 0.5, 0], ["Cu", "2g", 0, 0.5, 0.6232], ["Ga", "1c", 0.5, 0.5, 0.5], ["Ge", "1d", 0, 0, 0.5], ["Ge", "2g", 0, 0.5, 0.8828]], "relaxed_in": "r²SCAN", "before_relaxation": {"source": "a calculated one from the Alexandria database", "space_group": "P-4m2", "cell": {"a": 4.437, "c": 10.446}, "sites": [["Ba", "2g", 0, 0.5, 0.2457], ["Cu", "1a", 0, 0, 0], ["Cu", "1b", 0.5, 0.5, 0], ["Cu", "2g", 0, 0.5, 0.6257], ["Ga", "1c", 0.5, 0.5, 0.5], ["Ge", "1d", 0, 0, 0.5], ["Ge", "2g", 0, 0.5, 0.8821]]}}, "values": {"formation_energy_eV_per_atom": -0.301, "energy_above_hull_meV_per_atom": 102, "cohesive_energy_eV_per_atom": 3.71, "band_gap_eV": 0.0, "states_at_fermi_level_per_eV_per_atom": 0.48, "unenhanced_sommerfeld_coefficient_mJ_per_K2_per_mol_of_atoms": 1.13, "density_g_per_cm3": 6.77, "volume_Å3_per_atom": 20.03, "magnetic_order": "none", "dimensions_of_bonding": 3, "is_polar": false, "nearest_neighbours_Å": {"Cu–Ge": 2.51, "Cu–Ga": 2.54, "Ba–Ge": 3.37}, "neighbours": {"Ba": "6 Ge (4 at 3.37 and 2 at 3.45 Å), 8 Cu (4 at 3.38 and 4 at 3.39 Å) and 2 Ga at 3.45 Å [1 more Ge at 3.83 Å]", "Cu1 and Cu2": "4 Ge at 2.51 Å, 4 Cu at 3.08 Å and 4 Ba at 3.39 Å", "Cu3": "2 Ga at 2.54 Å, 3 Ge (2 at 2.54 and 1 at 2.73 Å) and 4 Ba at 3.38 Å", "Ga": "4 Cu at 2.54 Å, 4 Ge at 3.08 Å and 4 Ba at 3.45 Å", "Ge1": "4 Cu at 2.54 Å, 4 Ga at 3.08 Å and 4 Ba at 3.45 Å", "Ge2": "5 Cu (4 at 2.51 and 1 at 2.73 Å) and 4 Ba at 3.37 Å [1 more Ba at 3.83 Å]"}, "shortest_distances_of_other_pairs_Å": {"Ge–Ge": 3.95}, "lowest_mixture_of_other_formulas": [{"formula": "Ba2CuGe3", "space_group": "Fmmm", "share_of_atoms": 0.6, "formation_energy_eV_per_atom": -0.602, "structure_is_from": "OQMD"}, {"formula": "Cu3Ga", "space_group": "P6_3/mmc", "share_of_atoms": 0.4, "formation_energy_eV_per_atom": -0.105, "structure_is_from": "the Materials Project"}], "energy_above_that_mixture_meV_per_atom": 102}, "notes_on_the_results": {"notes": ["No lower state came from starting with parallel spins."]}, "run_times": {"relaxation_and_ground_state": ["The learned potential PET-MAD, first guess at the structure, which DFT may not use (10 atoms): 11 s on 4 vCPUs (AMD EPYC).", "r²SCAN single point, 5 runs (10 atoms): from 11 s (64 k-points, spin-polarised) to 22 s (192 k-points, spin-polarised, light settings) on 4 vCPUs (AMD EPYC), summing to 86 s.", "r²SCAN relaxation (10 atoms, 196 k-points, 5 steps): 10 s on 16 vCPUs (AMD EPYC).", "r²SCAN single point with band energies (10 atoms, 256 k-points, bands at 115 k-points): 19 s on 16 vCPUs (AMD EPYC).", "Together these used 14 vCPU-minutes."]}}